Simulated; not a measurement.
{"formula": "AgPbAsS3", "space_group": "P2_1/c", "property": "orbital make-up of the electronic states", "method": {"name": "r²SCAN, with Löwdin's projections of the states", "program": "our DFT code", "known_error": "In our tests on 61 crystals, our DFT code and VASP agreed within 0.05 eV on a centre and 1 point on a share nine times in ten, but another choice of orbitals often changes a share by 10 to 60% of itself, and typically moves a centre by 0.1 eV, or by 0.3 for an early metal's d and 0.7 for a metal's p."}, "notes": ["Our DFT code projects the states on free atoms' orbitals, made orthogonal by Löwdin's method, and our own script averages over energy, so counts and shares are approximate.", "A shell's centre is the mean energy of the middle 80% of its filled states, over all its element's atoms, and its marks are the means around their 10% and 90% points. Its count includes its share of the bonds, so a formally empty shell has one too.", "Energies are from the valence-band top, and states are counted down to −12 eV, or −17 for Pb 6s, Pb 6p, As 4s, As 4p and S 3p. A shell may have gaps between its marks, so its centre is a mean and needn't be a level. Weight in a distant band can pull a mark far out, and the centre too.", "The shares of the highest filled and the lowest empty state are means over any states that are degenerate with them. Those within 0.3 eV can differ, since a flatter band nearby can outweigh that state.", "The rest of the states lies in shells that aren't named, such as most elements' outer s, or in no orbital, as between the atoms. Most metals' empty p shells aren't projected on, so their neighbours' counts and shares take in part of that weight.", "These states are calculated without spin–orbit coupling, which would split Pb 6p.", "The remaining notes are on the crystal's structure and ground state.", "r²SCAN puts Cu's and Ag's filled d levels too high, so such a compound's gap is typically 0.6 to 1.1 eV too narrow, and can close.", "With spin–orbit coupling a gap in r²SCAN is usually too narrow, so it needn't be nearer the real one than the gap without."], "caution": "The crystal's structure or ground state is in some doubt; see the notes after the results.", "values": {"filled_shells": {"Ag 4d": {"electrons_per_atom": 9.8, "centre_eV": -3.08, "lower_mark_eV": -4.3, "upper_mark_eV": -1.4}, "Pb 6s": {"electrons_per_atom": 1.9, "centre_eV": -7.17, "lower_mark_eV": -9.5, "upper_mark_eV": -1.9}, "Pb 6p": {"electrons_per_atom": 1.5, "centre_eV": null, "lower_mark_eV": null, "upper_mark_eV": -1.2}, "As 4s": {"electrons_per_atom": 1.7, "centre_eV": -10.65, "lower_mark_eV": -14.8, "upper_mark_eV": -2.9}, "As 4p": {"electrons_per_atom": 2.8, "centre_eV": null, "lower_mark_eV": null, "upper_mark_eV": -1.3}, "S 3p": {"electrons_per_atom": 4.6, "centre_eV": -2.72, "lower_mark_eV": -5.9, "upper_mark_eV": -0.6}}, "shares_within_0.3_eV_of_the_valence_band_top_percent": {"S 3p": 69, "Ag 4d": 16, "As 4p": 5, "Pb 6s": 3, "Pb 6p": 2, "As 4s": 2, "the rest": 4}, "shares_within_0.3_eV_of_the_conduction_band_bottom_percent": {"Pb 6p": 42, "S 3p": 21, "As 4p": 15, "As 4s": 7, "Ag 4d": 2, "the rest": 13}, "shares_of_the_highest_filled_state_percent": {"S 3p": 67, "Ag 4d": 17, "As 4p": 5, "Pb 6p": 3, "Pb 6s": 2, "As 4s": 2, "the rest": 4}, "shares_of_the_lowest_empty_state_percent": {"Pb 6p": 38, "S 3p": 23, "As 4p": 11, "As 4s": 10, "Ag 4d": 2, "the rest": 15}}, "structure": {"cell": {"a": 6.045, "b": 12.667, "c": 7.417, "beta": 90.12}, "sites": [["Ag", "4e", 0.1931, 0.2367, 0.3909], ["Pb", "4e", 0.2581, 0.5877, 0.3393], ["As", "4e", 0.2729, 0.5937, 0.8488], ["S", "4e", 0.0958, 0.1277, 0.6556], ["S", "4e", 0.2794, 0.0497, 0.1636], ["S", "4e", 0.381, 0.7159, 0.6434]], "relaxed_in": "r²SCAN", "starting_structure": "a measured one from the Crystallography Open Database"}, "ground_state": {"method": "r²SCAN", "program": "our DFT code", "energy_above_hull_meV_per_atom": 0, "magnetic_order": "none"}, "notes_on_the_results": {"notes": ["Part of Pb 6p lies far down, among the s bands, which pull its lower mark down to −12.6 eV, and can pull its centre too, which comes out at −3.96 eV, so neither is given as a value.", "Part of As 4p lies far down, among the s bands, which pull its lower mark down to −12.4 eV, and can pull its centre too, which comes out at −4.63 eV, so neither is given as a value.", "The remaining notes are on the crystal's structure and ground state.", "The ground state's band edges weren't searched for again with spin–orbit coupling, so its gap with that may be too wide."]}, "run_times": {"this_property": ["Our DFT code, r²SCAN single point with density of states (24 atoms, 48 k-points, 360-point k-mesh for the density of states): 74 s on 16 vCPUs (AMD EPYC)."]}}